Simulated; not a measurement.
{"formula": "Mg2Te3O8", "space_group": "C2/c", "property": "elastic stiffness", "method": {"name": "r²SCAN, from the stresses under strains of about 1% with the atoms relaxed, at 0 K", "program": "dft", "known_error": "In our tests of r²SCAN on semiconductors and insulators without moments, the bulk modulus was typically 6% from the measured one (167 crystals), and the shear modulus 4%, mostly too high (57)."}, "notes": ["The constants are the independent ones, in Voigt's notation, with x along a and y in the plane of a and b.", "The first three moduli are a polycrystal's, as Hill's means of Reuss's and Voigt's bounds, and they give the sound speeds and the Debye temperature. The hydrostatic bulk modulus is a single crystal's, in the limit of zero pressure. The minimum conductivity is Cahill's estimate of what vibrations alone would carry in the same solid fully disordered, at high temperature, and isn't the crystal's.", "An elastically stable crystal can still have unstable vibrations.", "The values leave out spin–orbit coupling.", "The remaining notes are on the crystal's structure and ground state.", "The gap in r²SCAN is typically 20 to 30% too narrow, by our tests."], "values": {"bulk_modulus_GPa": 50.2, "shear_modulus_GPa": 35.3, "young_modulus_GPa": 85.9, "poisson_ratio": 0.21, "elastically_stable": true, "elastic_constants_GPa": {"C11": 97.1, "C12": 22.1, "C13": 30.8, "C22": 110, "C23": 14.9, "C33": 110, "C44": 29.9, "C55": 46.5, "C66": 24.1, "C15": -2.3, "C25": 6.2, "C35": -7.7, "C46": -1.2}, "density_g_per_cm3": 4.89, "hydrostatic_bulk_modulus_GPa": 50.2, "bulk_modulus_bounds_GPa": [50.2, 50.2], "shear_modulus_bounds_GPa": [34.0, 36.7], "universal_anisotropy_index": 0.4, "bulk_over_shear_modulus": 1.42, "young_moduli_along_x_y_z_GPa": [85.4, 103, 98.0], "linear_compressibilities_along_x_y_z_per_TPa": [6.74, 6.85, 6.33], "longitudinal_sound_speed_km_per_s": 4.46, "transverse_sound_speed_km_per_s": 2.69, "mean_sound_speed_km_per_s": 2.97, "debye_temperature_K": 362, "minimum_lattice_thermal_conductivity_W_per_m_K": 0.92}, "structure": {"cell": {"a": 12.64, "b": 5.232, "c": 11.616, "beta": 98.52}, "sites": [["Mg", "8f", 0.2322, 0.1917, 0.3528], ["Te", "4e", 0, 0.8405, 0.25], ["Te", "8f", 0.1366, 0.1881, 0.0568], ["O", "8f", 0.0804, 0.0659, 0.3528], ["O", "8f", 0.1143, 0.1334, 0.636], ["O", "8f", 0.2005, 0.3544, 0.1926], ["O", "8f", 0.2369, 0.4916, 0.9733]], "relaxed_in": "r²SCAN", "starting_structure": "a calculated one from the Materials Project"}, "ground_state": {"method": "r²SCAN", "program": "dft", "energy_above_hull_meV_per_atom": 0, "magnetic_order": "none"}, "run_times": {"this_property": ["r²SCAN relaxation in a fixed cell for the elastic constants, 2 runs (26 atoms, 48 k-points): 3 s (3 steps) and 4 s (7 steps) on one H100 GPU.", "r²SCAN relaxation in a fixed cell for the elastic constants, 3 runs (26 atoms, 48 k-points): from 91 s (6 steps) to 2.7 min (7 steps) on 4 vCPUs (Intel Xeon), summing to 6.5 min.", "r²SCAN relaxation in a fixed cell for the elastic constants, 4 runs (26 atoms, 48 k-points): from 16 s (5 steps) to 23 s (7 steps) on 16 vCPUs (AMD EPYC), summing to 77 s.", "Together these used 47 vCPU-minutes and 7 s of an H100."]}}